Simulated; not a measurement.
{"formula": "CuIn5S8", "space_group": "F-43m", "property": "infrared spectrum", "method": {"name": "r²SCAN, from the harmonic vibrations at Γ and the Born charges", "program": "dft", "known_error": "In our tests of r²SCAN on 200 measured infrared and Raman lines of 41 crystals, half of the frequencies were within 1.6% and nine in ten within 7%, soft ones worst, but no intensity was compared with a measurement."}, "notes": ["By symmetry, the optical modes are 3A1 + 3E, seen in Raman spectra alone; 7T2, seen in both Raman and infrared spectra; and 3T1, seen in neither.", "Only a few kinds of bond are examined in naming a mode's motion, so it may also stretch others.", "The lines are at their harmonic, transverse frequencies. Stability away from Γ wasn't calculated. Intensities are areas, averaged over directions and for a mole of the formula as it's written. A relative one has the largest as 100, and is null where symmetry forbids the line. Only the main shares of the kinetic energy are given.", "The remaining notes are on the crystal's structure and ground state.", "r²SCAN puts Cu's and Ag's filled d levels too high, so such a compound's gap is typically 0.6 to 1.1 eV too narrow, and can close."], "caution": "The crystal's structure or ground state is in some doubt; see the notes after the results.", "structure": {"cell": {"a": 10.729}, "sites": [["Cu", "4a", 0, 0, 0], ["In", "4c", 0.25, 0.25, 0.25], ["In", "16e", 0.6313, 0.6313, 0.6313], ["S", "16e", 0.3839, 0.3839, 0.3839], ["S", "16e", 0.8732, 0.8732, 0.8732]], "relaxed_in": "r²SCAN", "starting_structure": "a calculated one from the Materials Project"}, "values": {"infrared_active_lines": 7, "strongest_line_cm-1": 212, "its_intensity_km_per_mol": 4044, "total_intensity_km_per_mol": 5347, "highest_polar_longitudinal_frequency_cm-1": 327, "lines": [{"frequency_cm-1": 52, "symmetry": "T1", "relative_intensity": null, "raman_active": false, "kinetic_energy": "In 87%"}, {"frequency_cm-1": 80, "symmetry": "T2", "relative_intensity": 0, "raman_active": true, "kinetic_energy": "In 65%, Cu 23%"}, {"frequency_cm-1": 85, "symmetry": "E", "relative_intensity": null, "raman_active": true, "kinetic_energy": "In 93%"}, {"frequency_cm-1": 96, "symmetry": "T2", "relative_intensity": 0, "raman_active": true, "kinetic_energy": "Cu 56%, In 35%"}, {"frequency_cm-1": 159, "symmetry": "T2", "relative_intensity": 0, "raman_active": true, "kinetic_energy": "In 71%, S 16%"}, {"frequency_cm-1": 182, "symmetry": "T1", "relative_intensity": null, "raman_active": false, "kinetic_energy": "S 100%"}, {"frequency_cm-1": 188, "symmetry": "E", "relative_intensity": null, "raman_active": true, "kinetic_energy": "S 100%"}, {"frequency_cm-1": 190, "symmetry": "A1", "relative_intensity": null, "raman_active": true, "kinetic_energy": "In 96%"}, {"frequency_cm-1": 212, "symmetry": "T2", "relative_intensity": 100, "raman_active": true, "kinetic_energy": "S 70%, In 30%", "motion": "stretches In–S"}, {"frequency_cm-1": 235, "symmetry": "T1", "relative_intensity": null, "raman_active": false, "kinetic_energy": "S 87%", "motion": "stretches In–S"}, {"frequency_cm-1": 253, "symmetry": "T2", "relative_intensity": 0, "raman_active": true, "kinetic_energy": "S 86%", "motion": "stretches In–S"}, {"frequency_cm-1": 281, "symmetry": "E", "relative_intensity": null, "raman_active": true, "kinetic_energy": "S 93%", "motion": "stretches In–S"}, {"frequency_cm-1": 295, "symmetry": "T2", "relative_intensity": 18, "raman_active": true, "kinetic_energy": "S 86%", "motion": "stretches In–S"}, {"frequency_cm-1": 302, "symmetry": "T2", "relative_intensity": 14, "raman_active": true, "kinetic_energy": "S 93%", "motion": "stretches In–S"}, {"frequency_cm-1": 343, "symmetry": "A1", "relative_intensity": null, "raman_active": true, "kinetic_energy": "S 97%", "motion": "stretches In–S and Cu–S"}, {"frequency_cm-1": 361, "symmetry": "A1", "relative_intensity": null, "raman_active": true, "kinetic_energy": "S 99%", "motion": "stretches In–S"}]}, "ground_state": {"method": "r²SCAN", "program": "dft", "energy_above_hull_meV_per_atom": 0, "magnetic_order": "none"}, "notes_on_the_results": {"notes": ["The Born charges, as means over directions and each element's atoms, are 0.80 for Cu, 3.42 for In and −2.24 for S. A line's dipole needn't follow from the mean Born charges, since their principal values run from −3.25 to −2.01 for S. A flat surface's strongest phonon polariton, at which the permittivity is −1, lies at 323 cm⁻¹, and most of its motion is that of lines of higher frequency than the one at 212 cm⁻¹.", "The remaining notes are on the crystal's structure and ground state.", "Learned potentials relaxed some other structures of this formula and put them higher, and DFT didn't calculate them, so one may still be lower."]}, "run_times": {"this_property": ["r²SCAN DFPT Γ-point phonons, permittivity and Born charges with their ground state (14 atoms, 5×5×5 k-mesh, further k-points of its own for the field's response): 69 s on 16 vCPUs (AMD EPYC)."]}}